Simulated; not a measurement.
{"formula": "KHg5Br11", "space_group": "C2/m", "property": "electric field gradients and quadrupole couplings", "method": {"name": "r²SCAN+rVV10", "program": "dft", "known_error": "These runs use's own PAW data, which differ from the ground state's."}, "notes": ["The gradients are for atoms at rest. Vzz is the tensor's principal value of largest size. A coupling is the size of eQVzz/h, for the isotope's tabulated quadrupole moment Q (Stone, IAEA, INDC(NDS)-0833, 2021). A site's number counts its element's sites in the structure's order.", "Spin–orbit coupling is left out, which can move the gradients at and beside Hg. In our tests it moved some heavy elements' by next to nothing, and Bi's in Bi₂Se₃ by over half.", "The remaining notes are on the crystal's structure and ground state.", "The gap of a halide in r²SCAN+rVV10 is typically 25 to 35% too narrow, by our tests."], "structure": {"cell": {"a": 12.037, "b": 14.808, "c": 6.736, "beta": 117.78}, "sites": [["K", "2a", 0, 0, 0], ["Hg", "2b", 0, 0.5, 0], ["Hg", "8j", 0.1855, 0.167, 0.6842], ["Br", "2c", 0, 0, 0.5], ["Br", "4i", 0.3528, 0, 0.5961], ["Br", "8j", 0.0756, 0.2208, 0.2915], ["Br", "8j", 0.2046, 0.3771, 0.9176]], "relaxed_in": "r²SCAN+rVV10", "starting_structure": "a calculated one from the Materials Project"}, "values": {"sites": {"K": {"Vzz_1e21_V_per_m2": -1.28, "asymmetry": 0.52, "isotope": "39K", "quadrupole_coupling_size_MHz": 1.87, "highest_NQR_line_MHz": 0.974}, "Hg1": {"Vzz_1e21_V_per_m2": -51.7, "asymmetry": 0.24, "Vzz_axis": "towards a neighbouring Br", "isotope": "201Hg", "quadrupole_coupling_size_MHz": 483, "highest_NQR_line_MHz": 244}, "Hg2": {"Vzz_1e21_V_per_m2": -49.1, "asymmetry": 0.15, "Vzz_axis": "towards a neighbouring Br", "isotope": "201Hg", "quadrupole_coupling_size_MHz": 459, "highest_NQR_line_MHz": 231}, "Br1": {"Vzz_1e21_V_per_m2": -8.83, "asymmetry": 0.16, "isotope": "79Br", "quadrupole_coupling_size_MHz": 65.9, "highest_NQR_line_MHz": 33.1}, "Br2": {"Vzz_1e21_V_per_m2": 48.0, "asymmetry": 0.08, "isotope": "79Br", "quadrupole_coupling_size_MHz": 359, "highest_NQR_line_MHz": 179}, "Br3": {"Vzz_1e21_V_per_m2": 44.3, "asymmetry": 0.25, "isotope": "79Br", "quadrupole_coupling_size_MHz": 331, "highest_NQR_line_MHz": 167}, "Br4": {"Vzz_1e21_V_per_m2": 47.0, "asymmetry": 0.13, "isotope": "79Br", "quadrupole_coupling_size_MHz": 351, "highest_NQR_line_MHz": 176}}}, "ground_state": {"method": "r²SCAN+rVV10", "program": "dft", "energy_above_hull_meV_per_atom": 6, "magnetic_order": "none"}, "notes_on_the_results": {"notes": ["We haven't compared a gradient at Hg1 and Hg2 with measurement, so the known error doesn't cover it."]}, "run_times": {"this_property": ["r²SCAN+rVV10 single point with electric field gradients (17 atoms, 72 k-points): 28 s on 4 vCPUs (Intel Xeon)."]}}